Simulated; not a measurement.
{"formula": "NiMn5S8", "space_group": "F-43m", "property": "plasma frequency and Fermi velocity", "method": {"name": "r²SCAN", "program": "The DFT code and BoltzTraP2 26.3.1", "known_error": "In our tests on 28 metals, its plasma frequencies missed the measured ones by 13% in the median and were mostly too high, most of all in the magnets Fe and FeSn, at 1.7 and 2.6 times the measured."}, "notes": ["BoltzTraP2 interpolated the bands from 84 irreducible k-points. The sums over the Fermi surface are at 300 K, without spin–orbit coupling. The plasma frequency is Drude's, unscreened. All electrons are taken to have one mean free path λ, which isn't calculated. Correlations that make electrons heavier are left out.", "These are the figures of the magnetic order that is given, and can change much with that order.", "The remaining notes are on the crystal's structure and ground state.", "Without a U, r²SCAN can turn an insulating sulfide or selenide with moments into a metal, as r²SCAN did GaV₄S₈ in our tests, though most such metals had no gap in HSE06 either.", "r²SCAN can give a metal moments that are too large, or that the real one lacks, and can choose the wrong order.", "r²SCAN's large moments on Mn made several metals' volumes over 5% too large in our tests."], "caution": "The crystal's structure or ground state is in some doubt; see the notes after the results.", "structure": {"cell": {"a": 9.985}, "sites": [["Ni", "4a", 0, 0, 0], ["Mn", "4c", 0.25, 0.25, 0.25], ["Mn", "16e", 0.6253, 0.6253, 0.6253], ["S", "16e", 0.3841, 0.3841, 0.3841], ["S", "16e", 0.8702, 0.8702, 0.8702]], "relaxed_in": "r²SCAN", "starting_structure": "a calculated one from the Alexandria database"}, "values": {"plasma_frequency_eV": 1.96, "rms_fermi_velocity_1e5_m_per_s": 2.99, "resistivity_times_mean_free_path_1e-16_ohm_m2": 41.6, "spin_polarisation_of_current_percent": 100}, "ground_state": {"method": "r²SCAN", "program": "dft", "energy_above_hull_meV_per_atom": 22, "magnetic_order": "ferrimagnetic"}, "notes_on_the_results": {"notes": ["The mean plasma frequency is 1.96 eV for the majority spin and 0.03 eV for the minority spin, which add in squares. In these sums the two spins have 0.29 and 0.00 states per eV and atom. With one relaxation time, the current's spin polarisation is 100%, in favour of the majority spin.", "The remaining notes are on the crystal's structure and ground state.", "The Mn ions lie on a symmetry axis and, by a rough count from the net moment, may have their d level partly filled, and no run started from a Jahn–Teller distortion that alternates from ion to ion. So r²SCAN could have missed a gap that needs such a distortion, or an order of the orbitals or charges."]}, "run_times": {"this_property": ["r²SCAN single point with band energies, 5 runs (14 atoms, 7×7×7 k-mesh, spin-polarised): from 12 s (bands at 45 k-points) to 72 s (bands at 320 k-points) on 16 vCPUs (AMD EPYC), summing to 3.2 min.", "BoltzTraP2, band interpolation and Boltzmann transport, 3 runs (14 atoms, 11 bands): from 4 s (20 irreducible k-points) to 6 s (84 irreducible k-points) on 4 vCPUs (AMD EPYC), summing to 14 s.", "Together these used 52 vCPU-minutes."]}}